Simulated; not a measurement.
{"material": "amorphous SiO₂/largely crystalline HfO₂ with an oxide layer of 75% Nb and 25% Ta", "family": "dipole layers between amorphous silica and largely crystalline hafnia", "design": {"dopant": "Ta", "codopant": "Nb", "share": 75}, "added_cations_1e14_per_cm2": {"Nb": 5.44, "Ta": 1.81}, "method": "Learned potentials made this structure. NEP89 quenched the two films, and PET-MAD relaxed them, and then, with every mass set to 25 u, melted the middle of the stack at 5000 K, held it at 3200 K for 4.5 ps, cooled it to 1400 K in 9 ps and then to 100 K, and relaxed it. r²SCAN at 500 eV (PAW, Γ point, dipole correction) then relaxed it for up to 12 steps, towards 0.12 eV/Å. Atoms tagged 0 stayed where the potentials put them, and those tagged 2 moved as one body. The undoped stacks' and crystalline oxides' values were calculated beforehand in the DFT code, with the same PAW files. A threshold shift is the vacuum step of a blank, which is the same stack with a layer of HfO₂, less this stack's.", "check_against_measurements": "This method missed its check: for six elements, differences between mean shifts were 0.32 V off, where 0.25 was allowed and predicting no change gives 0.44. That supports a large change's direction, and not its size. The other quantities are unchecked. No measured shift was compared for Nb.", "limits": "There is no silicon channel, gate metal or fixed charge, and the layer was put at the interface by hand. The potentials have no explicit long-range electrostatics. PET-MAD's energies favour large dipoles more than r²SCAN's do, so it probably exaggerates differences between layers. The slab's free faces can set its gap. The melt's height is fixed by an assumed volume for each oxide, which the added thickness mostly repeats.", "note": "This is one small glass. Its step scatters from glass to glass by 0.6 to 1.2 V, depending on the layer, so only the mean of many is a prediction. A state's shares are as the DFT code divides it among the atoms, and another division would give other shares.", "zero_of_the_shifts": "The blank only adds HfO₂ to HfO₂, which should shift nothing, yet its vacuum step lies 0.26 ± 0.05 V from that of the stack with no layer, for an unknown cause. So the zero of these shifts is unsure by about that much, and those from the blank were mostly more negative than the measured ones.", "threshold_shift_of_all_cells_V": {"mean": -0.292, "standard_error": 0.065, "cells": 128, "mean_from_the_stack_with_no_layer": -0.027}, "r2SCAN": {"vacuum_step_hafnia_less_silica_eV": -2.032, "slab_gap_eV": 3.424, "highest_filled_state_shares": {"O": 0.96, "Si": 0.01, "Hf": 0.01, "Nb": 0.01, "Ta": 0.0}, "lowest_empty_state_shares": {"O": 0.3, "Si": 0.01, "Hf": 0.02, "Nb": 0.65, "Ta": 0.01}, "threshold_shift_V": 0.33, "largest_force_left_eV_per_angstrom": 0.47, "dopants": {"Nb": {"effective_coordination_number": 4.5, "oxygen_bond_angstrom": 1.913, "share_of_its_oxygens_on_Si": 0.26, "share_of_its_oxygens_on_Hf": 0.52}, "Ta": {"effective_coordination_number": 4.69, "oxygen_bond_angstrom": 1.917, "share_of_its_oxygens_on_Si": 0.4, "share_of_its_oxygens_on_Hf": 0.4}}, "Si_O_Si_bridges": 42, "oxygens_on_one_Si": 12, "O_O_bonds": 0}, "structure_from_the_learned_potentials": {"cell_angstrom": [10.5, 10.5, 30.0], "elements": "O O O O O Si Si Si Si O Si Si O O O O O O O O Si Si O O Si Si O O O O Si O O Si Si O O Si O O Si Si Si Si O Si O O O O O O Si Si O O O Si O O O O O Si O O O O O Si O O Hf O Hf Hf Hf Hf O O O O O O O O O O O Hf O O O O O O O O O O O O O O Hf Hf Hf O O O O O Hf Hf Hf O O O O O Hf Hf Hf Hf Hf Hf O Hf O Hf Hf O O O O O Hf Hf O O Hf O O O O Nb O O O O O O O Nb Ta O O Nb O Nb O Ta O O O O O Nb Nb O O O", "tags": "0110100111100100111001010110001111000011111110111000011100000000001110012211112111212112212221211212122112122121212112121221222211221111212221121111111111111111111111111111", "positions_angstrom": [[1.5, 6.109, 8.812], [9.505, 1.799, 12.03], [2.139, 0.798, 10.044], [9.453, 1.032, 5.485], [7.196, 8.4, 14.19], [4.208, 8.184, 6.49], [9.647, 2.476, 6.28], [8.621, 8.52, 13.39], [1.61, 9.811, 10.569], [4.718, 10.25, 11.469], [7.088, 4.878, 9.719], [3.072, 6.487, 8.679], [7.533, 4.379, 8.181], [9.893, 4.714, 12.436], [8.498, 3.562, 5.867], [2.8, 2.696, 7.804], [4.521, 2.458, 11.922], [10.327, 6.889, 10.565], [5.14, 9.598, 16.026], [9.347, 2.106, 7.843], [7.524, 4.675, 6.595], [9.391, 6.008, 11.547], [7.769, 8.031, 7.924], [4.561, 5.117, 11.972], [6.704, 9.218, 7.954], [0.442, 7.299, 9.118], [2.436, 9.457, 16.001], [3.265, 4.152, 5.72], [8.193, 6.123, 6.21], [9.105, 8.671, 5.684], [6.118, 2.521, 11.615], [3.848, 9.545, 13.788], [9.117, 0.387, 9.96], [6.542, 3.03, 14.66], [9.963, 10.041, 5.996], [0.976, 9.902, 5.477], [5.645, 8.907, 6.769], [2.952, 1.328, 8.669], [6.529, 1.2, 10.73], [4.975, 3.349, 14.806], [3.76, 10.105, 15.31], [4.018, 9.058, 12.258], [9.465, 0.254, 11.51], [4.845, 6.426, 11.074], [8.846, 7.098, 12.638], [2.338, 2.895, 6.248], [6.886, 2.763, 13.051], [3.556, 6.725, 10.172], [4.922, 7.706, 12.089], [3.351, 7.867, 7.843], [0.69, 3.065, 6.115], [9.98, 10.101, 7.619], [4.397, 5.188, 6.358], [5.439, 0.156, 10.109], [6.001, 9.29, 9.423], [6.057, 6.13, 9.998], [5.934, 4.643, 6.155], [2.359, 10.478, 6.092], [3.961, 5.355, 7.926], [3.424, 9.337, 5.67], [2.252, 0.192, 7.724], [2.692, 1.472, 5.498], [4.458, 0.77, 8.932], [8.807, 7.499, 6.817], [10.143, 7.243, 7.68], [4.354, 6.725, 5.743], [1.071, 8.778, 9.416], [8.416, 5.342, 10.471], [6.478, 3.644, 10.523], [9.003, 0.622, 8.4], [7.481, 0.161, 7.97], [2.6, 8.94, 11.503], [3.937, 5.076, 24.094], [5.087, 3.326, 24.519], [8.087, 8.58, 20.376], [5.489, 3.52, 19.233], [0.254, 6.93, 18.968], [8.816, 1.219, 16.417], [10.337, 3.335, 24.523], [1.426, 10.341, 20.833], [9.422, 8.605, 18.845], [3.955, 3.179, 20.452], [2.645, 3.333, 24.47], [6.788, 10.331, 20.872], [5.408, 5.077, 22.705], [6.383, 1.641, 19.078], [8.948, 0.986, 18.514], [5.407, 8.578, 22.702], [10.334, 10.334, 24.518], [5.281, 10.315, 19.363], [7.892, 10.333, 24.468], [7.934, 8.582, 22.511], [5.408, 1.58, 22.7], [9.271, 3.306, 20.019], [2.642, 10.33, 24.465], [9.328, 10.37, 20.649], [1.489, 3.294, 20.827], [2.686, 1.585, 22.51], [7.113, 1.809, 15.57], [2.685, 8.584, 22.506], [6.712, 8.754, 18.884], [5.084, 10.329, 24.515], [5.082, 6.827, 24.518], [1.364, 5.12, 18.885], [5.678, 6.908, 18.897], [1.273, 10.335, 22.992], [2.704, 1.511, 20.311], [7.936, 5.081, 22.513], [10.333, 6.831, 24.519], [7.843, 9.834, 16.555], [7.89, 6.835, 24.468], [6.837, 5.055, 18.812], [6.526, 3.329, 22.993], [8.033, 1.596, 20.305], [1.276, 3.335, 22.994], [4.337, 5.487, 19.466], [9.38, 6.731, 20.502], [7.937, 1.584, 22.512], [6.854, 3.403, 20.878], [7.894, 3.332, 24.47], [2.674, 4.909, 20.418], [3.935, 8.578, 24.091], [9.185, 8.582, 24.096], [8.225, 5.047, 20.296], [6.522, 6.829, 22.994], [9.188, 5.081, 24.097], [2.641, 6.834, 24.461], [3.94, 1.579, 24.094], [1.764, 6.863, 20.749], [0.288, 3.396, 18.448], [6.524, 10.33, 22.993], [0.157, 8.584, 22.706], [6.791, 6.871, 20.762], [9.444, 5.38, 18.228], [9.809, 8.872, 14.473], [2.474, 3.756, 10.44], [9.189, 1.584, 24.097], [2.716, 8.745, 20.439], [0.158, 1.588, 22.707], [2.686, 5.079, 22.508], [1.271, 6.833, 22.99], [1.608, 7.535, 14.526], [8.232, 6.843, 16.175], [0.156, 5.083, 22.704], [1.582, 2.846, 13.134], [10.261, 2.977, 13.253], [4.007, 10.348, 20.917], [3.767, 0.95, 18.712], [7.484, 4.31, 15.226], [5.79, 7.115, 16.956], [10.474, 10.28, 16.876], [4.246, 8.364, 19.246], [9.822, 1.998, 14.751], [3.139, 3.798, 12.008], [3.456, 3.026, 16.117], [1.362, 8.772, 18.922], [9.326, 3.152, 17.069], [6.749, 8.501, 16.027], [2.87, 4.828, 15.474], [8.814, 5.141, 16.291], [3.541, 1.208, 15.494], [0.672, 8.782, 15.847], [0.964, 1.504, 19.034], [10.333, 4.984, 15.11], [0.468, 7.307, 16.918], [0.436, 10.144, 11.638], [4.623, 3.372, 17.466], [1.571, 5.725, 14.524], [0.0, 10.294, 19.106], [8.49, 9.777, 12.355], [1.811, 3.032, 17.073], [2.064, 5.375, 12.838]]}, "structure_after_r2SCAN": {"cell_angstrom": [10.5, 10.5, 30.0], "elements": "O O O O O Si Si Si Si O Si Si O O O O O O O O Si Si O O Si Si O O O O Si O O Si Si O O Si O O Si Si Si Si O Si O O O O O O Si Si O O O Si O O O O O Si O O O O O Si O O Hf O Hf Hf Hf Hf O O O O O O O O O O O Hf O O O O O O O O O O O O O O Hf Hf Hf O O O O O Hf Hf Hf O O O O O Hf Hf Hf Hf Hf Hf O Hf O Hf Hf O O O O O Hf Hf O O Hf O O O O Nb O O O O O O O Nb Ta O O Nb O Nb O Ta O O O O O Nb Nb O O O", "tags": "0110100111100100111001010110001111000011111110111000011100000000001110012211112111212112212221211212122112122121212112121221222211221111212221121111111111111111111111111111", "positions_angstrom": [[1.5, 6.109, 8.812], [9.579, 1.906, 11.917], [2.146, 0.781, 10.054], [9.453, 1.032, 5.485], [6.946, 8.391, 13.957], [4.208, 8.184, 6.49], [9.647, 2.476, 6.28], [8.393, 8.552, 13.211], [1.629, 9.813, 10.621], [4.79, 10.194, 11.487], [7.058, 4.83, 9.69], [3.072, 6.487, 8.679], [7.533, 4.379, 8.181], [10.142, 4.968, 12.431], [8.498, 3.562, 5.867], [2.8, 2.696, 7.804], [4.442, 2.347, 11.683], [10.11, 6.886, 10.399], [4.864, 9.728, 16.339], [9.347, 2.106, 7.843], [7.524, 4.675, 6.595], [9.298, 6.022, 11.467], [7.769, 8.031, 7.924], [4.667, 5.033, 11.859], [6.704, 9.218, 7.954], [0.443, 7.312, 9.087], [2.265, 9.324, 15.751], [3.265, 4.152, 5.72], [8.193, 6.123, 6.21], [9.105, 8.671, 5.684], [6.022, 2.486, 11.376], [4.057, 9.387, 13.855], [9.156, 0.39, 9.943], [6.204, 3.077, 14.311], [9.963, 10.041, 5.996], [0.976, 9.902, 5.477], [5.645, 8.907, 6.769], [2.952, 1.328, 8.669], [6.558, 1.151, 10.614], [4.608, 3.35, 14.289], [3.636, 10.059, 15.272], [4.085, 9.007, 12.281], [9.474, 0.315, 11.488], [4.899, 6.395, 11.028], [8.627, 7.138, 12.442], [2.338, 2.895, 6.248], [6.782, 2.837, 12.78], [3.598, 6.713, 10.154], [4.951, 7.646, 12.062], [3.351, 7.867, 7.843], [0.69, 3.065, 6.115], [9.98, 10.101, 7.619], [4.397, 5.188, 6.358], [5.428, 0.105, 10.082], [5.975, 9.24, 9.402], [6.155, 6.167, 9.984], [5.934, 4.643, 6.155], [2.359, 10.478, 6.092], [3.961, 5.355, 7.926], [3.424, 9.337, 5.67], [2.252, 0.192, 7.724], [2.692, 1.472, 5.498], [4.458, 0.77, 8.932], [8.807, 7.499, 6.817], [10.143, 7.243, 7.68], [4.354, 6.725, 5.743], [1.099, 8.751, 9.489], [8.347, 5.02, 10.651], [6.249, 3.575, 10.227], [9.003, 0.622, 8.4], [7.481, 0.161, 7.97], [2.622, 8.979, 11.595], [3.585, 4.96, 23.493], [4.735, 3.21, 23.918], [7.74, 8.456, 19.78], [5.14, 3.363, 18.622], [-0.042, 6.824, 18.533], [8.441, 1.166, 16.036], [9.985, 3.219, 23.922], [1.102, 10.213, 20.259], [9.166, 8.496, 18.358], [3.626, 3.073, 19.892], [2.293, 3.217, 23.868], [6.416, 10.158, 20.17], [5.056, 4.961, 22.104], [6.1, 1.541, 18.418], [8.692, 0.952, 18.056], [5.055, 8.462, 22.101], [9.982, 10.218, 23.916], [4.942, 10.222, 18.487], [7.54, 10.217, 23.867], [7.582, 8.466, 21.91], [5.056, 1.464, 22.099], [8.921, 3.19, 19.565], [2.291, 10.214, 23.864], [8.984, 10.26, 20.133], [1.14, 3.198, 20.216], [2.335, 1.469, 21.909], [6.752, 1.864, 15.234], [2.333, 8.468, 21.904], [6.508, 8.481, 18.113], [4.732, 10.213, 23.914], [4.73, 6.711, 23.916], [1.071, 5.012, 18.331], [5.328, 6.724, 18.257], [0.921, 10.219, 22.391], [2.413, 1.409, 19.71], [7.584, 4.965, 21.912], [9.981, 6.715, 23.918], [7.523, 9.881, 16.121], [7.539, 6.719, 23.867], [6.519, 4.895, 18.165], [6.174, 3.213, 22.392], [7.671, 1.475, 19.75], [0.924, 3.219, 22.393], [4.041, 5.355, 18.953], [9.038, 6.646, 20.035], [7.585, 1.468, 21.911], [6.474, 3.291, 20.285], [7.542, 3.216, 23.869], [2.371, 4.798, 19.844], [3.583, 8.462, 23.49], [8.834, 8.466, 23.495], [7.872, 4.951, 19.727], [6.17, 6.713, 22.392], [8.837, 4.965, 23.496], [2.289, 6.718, 23.86], [3.588, 1.463, 23.492], [1.44, 6.755, 20.181], [-0.034, 3.299, 18.041], [6.172, 10.214, 22.392], [-0.195, 8.468, 22.105], [6.444, 6.741, 20.156], [9.127, 5.284, 17.892], [9.547, 8.829, 14.316], [2.451, 3.683, 10.412], [8.837, 1.468, 23.496], [2.458, 8.638, 19.846], [-0.193, 1.472, 22.105], [2.334, 4.963, 21.907], [0.919, 6.717, 22.389], [1.244, 7.515, 14.08], [7.887, 6.827, 15.998], [-0.195, 4.967, 22.103], [1.529, 3.033, 13.282], [10.187, 3.055, 13.237], [3.672, 10.265, 20.162], [3.486, 1.02, 18.07], [7.1, 4.366, 14.898], [5.259, 7.028, 16.324], [10.208, 10.193, 16.523], [4.004, 8.212, 18.71], [9.67, 1.899, 14.535], [3.18, 3.791, 11.944], [3.0, 3.007, 15.593], [1.11, 8.678, 18.344], [8.887, 3.15, 16.704], [6.553, 8.339, 15.816], [2.44, 4.874, 15.082], [8.486, 5.04, 15.974], [3.29, 1.141, 15.148], [0.492, 8.677, 15.577], [0.69, 1.394, 18.504], [10.0, 4.807, 14.843], [0.177, 7.112, 16.487], [0.427, 10.17, 11.671], [4.159, 3.448, 16.915], [1.239, 5.708, 13.956], [-0.281, 10.194, 18.626], [8.402, 9.891, 12.272], [1.377, 2.933, 16.544], [2.181, 5.53, 12.438]]}, "run_times": ["melt and quench of 2 cells with the learned potential PET-MAD, 64 runs (172 atoms): 2,526 to 6,703 s each on 4 vCPUs (AMD EPYC, Intel Xeon).", "r²SCAN relaxation, 128 runs (172 atoms): 105 to 1,336 s each on 16 vCPUs (AMD EPYC, Intel Xeon).", "HSE06 single point, 4 runs (172 atoms): 536 to 884 s each on 16 vCPUs (AMD EPYC)."]}